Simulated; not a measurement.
{"formula": "LiNi3Cl8", "space_group": "C2/m", "property": "magnetic ground state among collinear orders", "method": {"name": "r²SCAN+U+rVV10 (U = 2.4 eV on Ni)", "program": "dft", "known_error": "On oxides and halides with a U in our tests, it told rightly whether a magnet has a net moment or is an antiferromagnet in 158 of 184, missed measured ordered moments by 0.3 μB on average, and gave an order to 10 of 11 that really have none. Its competing phases and elements may have used any of our builds. Put on one zero, their energies agreed within 0.13 meV per atom in nine of ten, but about one magnetic run in fifty ended in another state."}, "notes": ["The moments are spins alone, and a site's is that within a sphere whose radius is about 0.4 of its atom's shortest bond.", "A label such as Ni1 counts that element's sites, in the structure's order.", "The polarisation is averaged over about 0.1 eV."], "caution": "Some of these results are doubtful; see the notes after them.", "structure": {"cell": {"a": 12.042, "b": 6.886, "c": 6.851, "beta": 124.02}, "sites": [["Li", "2a", 0, 0, 0], ["Ni", "2b", 0, 0.5, 0], ["Ni", "4e", 0.25, 0.25, 0], ["Cl", "4i", 0.2471, 0, 0.2318], ["Cl", "4i", 0.2539, 0, 0.7583], ["Cl", "8j", 0.0098, 0.2622, 0.7685]], "relaxed_in": "r²SCAN+U+rVV10 (U = 2.4 eV on Ni)", "starting_structure": "a calculated one from the Alexandria database"}, "values": {"magnetic_order": "ferromagnetic", "kind_of_order_is_decided_in_this_method": false, "net_moment_μB_per_formula_unit": 5.0, "magnetisation_T": 0.25, "site_moments_μB": {"Ni1": 1.48, "Ni2": 1.59, "Cl2": 0.12}, "spin_polarisation_at_fermi_level_percent": 100, "whole_band_gap_of_the_insulating_spin_eV": 2.85, "list_of_orders": [{"order": "parallel spins", "energy_meV_per_magnetic_atom": 0}, {"order": "spins opposed in none of the Ni2–Ni2 pairs at 3.45 Å, all of the Ni1–Ni2 pairs at 3.46 Å, all at 6.01 Å and none of the Ni2–Ni2 pairs at 6.05 Å", "energy_meV_per_magnetic_atom": 5.9}, {"order": "spins opposed in all of the Ni2–Ni2 pairs at 3.45 Å, half of the Ni1–Ni2 pairs at 3.46 Å, half at 6.01 Å and all of the Ni2–Ni2 pairs at 6.05 Å", "energy_meV_per_magnetic_atom": 7.4}]}, "ground_state": {"method": "r²SCAN+U+rVV10", "program": "dft", "energy_above_hull_meV_per_atom": 57}, "notes_on_the_results": {"notes": ["By their coarse meshes of k-points, the list's energies can be several meV off.", "The magnetic order is undecided, since the lowest states are too close to rank with confidence. One of them has opposed spins and no net moment, and the values are for another.", "This is the lowest state found from 18 collinear starts. The list's distances and energies, per Ni, are from rougher runs with fewer k-points, on the structure relaxed from parallel spins. With the two compared states relaxed and with the full k-points, the best other state (spins opposed in none of the Ni2–Ni2 pairs at 3.45 Å, half of Ni1–Ni2 at 3.46 Å, half at 6.01 Å and all of Ni2–Ni2 at 6.05 Å) lies within 0.1 meV per Ni of it. The list leaves out further states, from +8.6 up.", "The electrons with a U may settle in several states, and this is the lowest that a search found in this cell.", "The ground state's Fermi level lies about 0.3 eV below a gap of about 2.3 eV, with 1 hole between them for every 12 atoms. It is a half-metal, with its gap in the minority spin.", "The crystal comes out as a metal with its U, which suits insulators: a U favours moments, and an order of charges or orbitals that would open a gap can be missed."]}}